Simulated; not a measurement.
{"step": "Co(CH2CHCH2)(CO)2* → Co(CH2CHCH2)(CO)* + CO*", "face": "CoSi(100)", "about": "Part of a network of reactions for the thermal atomic layer deposition of CoSi on itself. The slab was cut from the crystal at rev-vdW-DF2's lattice (a = 4.419 Å), and is 7.5 Å thick, with its lowest 50% of atoms held and Co and Si outermost. In rev-vdW-DF2 it had the lowest surface energy, by only 1 to 3%, of 29 endings of 6 low-index faces that aren't polar, each in its smallest cell, at chemical potentials midway between those of the film's equilibria with its two neighbouring solids. In rev-vdW-DF2's tests of this slab with Cl, CO and an adatom, a finer k-mesh than the energies' moved an energy of adsorption by up to 0.008 eV (0.5%), a wider cell (where the site was the same) by 0.005 eV (0.3%), and more held layers by 0.01 eV (0.7%), where the percentages are of those energies' mean size. The clean slab has no moment in rev-vdW-DF2, but r²SCAN+rVV10 has a magnetic state that is 20 meV an atom lower, which isn't used.", "method": "Plane-wave PAW DFT in our DFT code. rev-vdW-DF2 made the structures and vibrations, from starts that learned potentials proposed, and r²SCAN+rVV10, optB88-vdW and RPBE are single points on those structures. optB88-vdW is close kin to rev-vdW-DF2, so their agreement shows little, and RPBE has no dispersion, so it binds large fragments too weakly. A star marks what is adsorbed. Each fragment is alone in its cell on a clean face, where a film that grows is crowded and rough. Energies are electronic, with no zero-point energy unless they say so. The slab is Co48Si48, with its lowest 48 atoms held, in a cell of 1.17 nm² by 25 Å, with a dipole correction. Its k-mesh is 2×2 shifted for structures and 3×3 for energies, which are extrapolated from a Gaussian smearing of 0.2 eV. Each energy had a search for lower electronic states. rev-vdW-DF2's also tested for a magnet, and the other methods have spin only where it found one. Wavenumbers are with the slab held still, so by the reduced mass the stretch of a bond to one of its atoms is too low, by up to about half where that atom is much the lighter. Reactants and products are each at their lowest found, and apart, from runs that aren't among those timed here. Atoms count as bonded within 1.22 times the sum of their covalent radii plus 0.1 Å, and hollows of different stacking aren't told apart.", "search": "The learned potential PET-MAD began 18 scans and 40 guesses with the bonds half made, and refined the lowest, which it also tried at 24 other places. Another learned potential climbed from 32 copies of the lowest tops. DFT tried 2 of the lowest paths, and a lower one may exist. Moves between sites and conformers are taken to be faster than the step. One calculator jumped between all these structures, which is the likely cause of any warning on its trajectory's energy.", "known_errors": ["Against 15 barriers of small molecules on Ru, Rh, Ir and NiAl, derived from measurements (three are those of functionals that match molecular beams, one of them RPBE), the mean absolute error was 0.41 eV (46% of the mean size) in rev-vdW-DF2, 0.50 (55%) in r²SCAN+rVV10, 0.35 (39%) in optB88-vdW and 0.16 (18%) in RPBE. On average rev-vdW-DF2 put the 7 from the gas 0.56 eV (77%) too low, the 5 splittings on the surface 0.29 eV (31%) too low and the 3 recombinations 0.28 eV (22%) too high. In rev-vdW-DF2, 29 differences between them of over 0.2 eV (0.87 on average) were 58% off, and 86% had the right sign. So rev-vdW-DF2 missed our pass mark (0.2 eV and 25%, with differences under 50% off and 85% right in sign). RPBE met it. Trends between faces are barely tested. No measured case had a halogen, a precursor or a large ligand, or was on Mo or a silicide.", "In all 26 whole reactions that were checked against tabulated enthalpies (of metal halides, carbonyls and RuO₄), all four methods put the way from the gaseous precursor to the film too far uphill, by a mean 1.6 to 1.9 eV a molecule (47% to 57% of the mean size). Their spread doesn't show this error, and how it's shared among the steps is unknown.", "A random 162 steps were searched again on PET-MAD alone, about three times as hard and from another seed. In rev-vdW-DF2 its top was over 0.1 eV lower (about 14% of a typical barrier) in 24, and that much higher in 11. Only 10 of the lower ones were converged saddles that lead to the products, and those were at most 0.5 eV lower.", "As a test of the program alone, VASP made r²SCAN+rVV10 single points on the same structures for 1099 steps of smaller fragments without spin. Its barriers differed from our DFT code's by a mean 0.004 eV (0.6% of their mean size), and by at most 0.03."], "outcome": "The top is a saddle that was converged on DFT's forces, with a negative curvature along its mode. DFT relaxations from its two sides gave the structures before and after it. Those could stop at 0.05 eV/Å, so either may be a shelf and no true minimum.", "top_above_the_reactants_eV": {"rev-vdW-DF2": 0.22, "r²SCAN+rVV10": 0.22, "optB88-vdW": 0.22, "RPBE": 0.13, "range": "0.09 eV, 46% of their mean size (0.00 eV without RPBE)"}, "reaction_energy_eV": {"rev-vdW-DF2": -0.62, "r²SCAN+rVV10": -0.71, "optB88-vdW": -0.57, "RPBE": -0.75, "range": "0.18 eV, 27% of their mean size (0.14 eV without RPBE)", "signs": "agree"}, "rates": {"about": "By transition-state theory, at kT/h over the highest in free energy of the top and the two sides, with no tunnelling, diffusion or count of equivalent paths. Where two fragments meet, a constant is per site, and is to be multiplied by both coverages. The adsorbate's atoms vibrate harmonically on a rigid slab, with imaginary modes and those under 50 cm⁻¹ raised to that, which understates the entropy of what is loosely bound.", "°C": [200, 300, 400], "forward": {"rev-vdW-DF2_zero_point_change_to_the_top_eV": 0.01, "rev-vdW-DF2_prefactor_over_the_top_at_300_°C_per_s": "8.2e+12", "log10_rate_constant_per_s": {"rev-vdW-DF2": [10.5, 10.9, 11.2], "r²SCAN+rVV10": [10.5, 10.9, 11.2], "optB88-vdW": [10.5, 10.9, 11.2], "RPBE": [11.5, 11.7, 11.9], "range": [1.0, 0.8, 0.7], "range_without_RPBE": [0.0, 0.0, 0.0]}}, "backward": {"rev-vdW-DF2_zero_point_change_to_the_top_eV": 0.03, "rev-vdW-DF2_prefactor_over_the_top_at_300_°C_per_s": "1.7e+13", "log10_rate_constant_per_s": {"rev-vdW-DF2": [3.9, 5.6, 6.7], "r²SCAN+rVV10": [2.9, 4.7, 6.0], "optB88-vdW": [4.4, 6.0, 7.1], "RPBE": [3.4, 5.2, 6.4], "range": [1.5, 1.3, 1.1], "range_without_RPBE": [1.5, 1.3, 1.1]}}}, "in_rev-vdW-DF2": {"apart": {"Co(CH2CHCH2)(CO)2*": "Co to 3 Co and 2 Si; C to 1 Co (×3)", "Co(CH2CHCH2)(CO)*": "Co to 3 Co and 2 Si; C to 1 Si; C to 1 Co (×2); H to 1 Co", "CO*": "C to 1 Co"}, "along_the_path": {"before": {"eV_against_the_top_on_the_structures_mesh": -0.03, "parting_Co1–C12_Å": 2.0, "bonded": "Co to 2 Co and 2 Si; C to 1 Co (×2)"}, "top": {"eV_against_the_top_on_the_structures_mesh": 0.0, "parting_Co1–C12_Å": 2.35, "bonded": "Co to 3 Co and 2 Si; C to 1 Co (×2)"}, "after": {"eV_against_the_top_on_the_structures_mesh": -0.06, "parting_Co1–C12_Å": 3.03, "bonded": "Co to 2 Co and 2 Si; C to 1 Co (×2)"}}, "at_the_top": {"bonds_to_the_slab_Å": {"Co1–Si(s)": [2.25, 2.36], "Co1–Co(s)": [2.67, 2.71, 2.8], "C7–Co(s)": [2.03], "C12–Co(s)": [1.78]}, "own_bonds_Å": {"Co1–C2": 2.05, "Co1–C5": 2.32, "C2–C5": 1.42, "C5–C7": 1.45, "Co1–C10": 1.73, "C10–O11": 1.16, "Co1–C12": 2.35, "C12–O13": 1.17}, "bader_charge_e": -0.6, "bader_charges_e": {"Co1": 0.2, "C2": -0.11, "C5": -0.12, "C7": -0.17, "C10": 0.86, "O11": -1.13, "C12": 0.79, "O13": -1.11}, "work_function_eV": {"clean": 4.79, "with_it": 4.82}, "d_band_centre_of_the_bonded_atoms_when_clean_eV": -1.15, "largest_move_of_a_slab_atom_Å": 0.22, "wavenumbers_cm-1": "103i 32 61 70 88 98 129 148 170 191 277 289 406 409 416 440 446 464 529 547 730 768 899 941 961 980 1014 1166 1207 1356 1424 1454 1889 1943 2924 3017 3021 3038 3105", "structure_Å": "Co1 0.00 0.00 1.35; C2 -0.23 -0.99 3.13; H3 -1.24 -0.96 3.54; H4 0.54 -0.57 3.79; C5 0.11 -2.10 2.33; H6 1.18 -2.33 2.21; C7 -0.80 -3.18 2.03; H8 -1.81 -3.10 2.45; H9 -0.39 -4.19 2.24; C10 -0.79 1.21 2.31; O11 -1.33 1.97 3.00; C12 2.20 0.64 1.87; O13 2.48 0.79 3.00; Co(s) -1.45 0.07 -0.89; Si(s) 0.70 -0.89 -0.72; Si(s) 0.14 1.79 0.01; Co(s) 2.33 0.59 0.10; Co(s) -0.79 -2.41 0.15"}}, "run_times": ["a search for a fragment's poses with the learned potential PET-MAD (109 atoms): 1,412 s on 16 vCPUs (AMD EPYC).", "a search for a step's saddles with the learned potential PET-MAD (109 atoms): 3,249 s on 16 vCPUs (AMD EPYC).", "rev-vdW-DF2 search for a saddle and its ends in our DFT code, with the learned potential PET-MAD choosing the steps, 2 runs (109 atoms): 521 to 2,661 s each on 16 vCPUs (AMD EPYC).", "rev-vdW-DF2 relaxation of a slab in our DFT code (96 atoms): 26 s on 16 vCPUs (AMD EPYC).", "rev-vdW-DF2 single point on a slab in our DFT code, with a search for lower electronic states, 3 runs (96 to 109 atoms): 18 to 714 s each on 16 vCPUs (AMD EPYC).", "r²SCAN+rVV10 single point on a slab in our DFT code, with a search for lower electronic states, 2 runs (96 to 109 atoms): 173 to 237 s each on 16 vCPUs (AMD EPYC).", "optB88-vdW single point on a slab in our DFT code, with a search for lower electronic states, 2 runs (96 to 109 atoms): 42 to 78 s each on 16 vCPUs (AMD EPYC).", "RPBE single point on a slab in our DFT code, with a search for lower electronic states, 2 runs (96 to 109 atoms): 36 to 63 s each on 16 vCPUs (AMD EPYC).", "searches for saddles and their ends with a learned potential, and not DFT (109 atoms): 39 s on one shared H100.", "rev-vdW-DF2 force constants of an adsorbate by finite differences in our DFT code, 3 runs (109 atoms): 714 to 838 s each on 16 vCPUs (AMD EPYC)."]}